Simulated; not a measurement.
{"formula": "La2Se3", "space_group": "Pnma", "property": "Bader charges", "method": {"name": "r²SCAN+rVV10, with Bader's analysis of the density", "program": "our DFT code", "known_error": "In our tests on over 100 crystals, our DFT code's and VASP's mean charges of an element differed by 0.01 e in the median, and by about 0.3 e at most, in perchlorates, where our DFT code's match a calculation with all the electrons."}, "notes": ["A Bader charge is not an oxidation state: in a salt it's usually smaller, and in an alloy it also counts how the atoms share the space.", "Our own script averages the atoms' charges, and gives any maximum of the density on a bond between two like atoms of a non-metal or metalloid to those atoms."], "caution": "The crystal's structure or ground state is in some doubt; see the notes after the results.", "structure": {"cell": {"a": 11.632, "b": 4.265, "c": 11.305}, "sites": [["La", "4c", 0.0091, 0.25, 0.1862], ["La", "4c", 0.1917, 0.25, 0.5059], ["Se", "4c", 0.1213, 0.25, 0.9439], ["Se", "4c", 0.2709, 0.25, 0.2016], ["Se", "4c", 0.4526, 0.25, 0.8738]], "relaxed_in": "r²SCAN+rVV10", "starting_structure": "a calculated one from the Alexandria database"}, "values": {"mean_charges_e": {"La": 1.83, "Se": -1.22}, "mean_basin_volumes_Å3": {"La": 21.7, "Se": 32.3}}, "ground_state": {"method": "r²SCAN+rVV10", "program": "our DFT code", "energy_above_hull_meV_per_atom": 0, "magnetic_order": "none"}, "notes_on_the_results": {"notes": ["The remaining notes are on the crystal's structure and ground state.", "Learned potentials relaxed some other structures of this formula and put them higher, and DFT didn't calculate them, so one may still be lower.", "At its size, the gap in r²SCAN+rVV10 is typically 20 to 40% too narrow, by our tests, and can be under half the real one."]}, "run_times": {"this_property": ["Our DFT code, r²SCAN+rVV10 single point with Bader charges (20 atoms, 84 k-points): 23 s on 16 vCPUs (AMD EPYC)."]}}